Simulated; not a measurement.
{"formula": "Ti8Bi2Te", "space_group": "C2/m", "property": "magnetic ordering temperature, exchange couplings and magnons", "method": {"name": "r²SCAN linear response, with a classical Monte Carlo", "program": "The DFT code and UppASD 6.0.2"}, "notes": ["The spins are turned slightly, with all the electrons free to relax, and the energy is mapped on E = −Σ J e·e over pairs of unit vectors, so a positive J favours parallel spins.", "The response is on a k-mesh of 480 points, with 122 empty bands and a smearing of 0.1 eV.", "The model leaves out anisotropy, which can hold a collinear order against a small gain.", "The Curie–Weiss temperature is much rougher than an ordering temperature, and can have the wrong sign where couplings compete.", "A coupling's neighbours are the number of such pairs that an atom of its first site has, on average.", "An element's sites are numbered as they come in the structure.", "The values leave out spin–orbit coupling.", "The remaining notes are on the crystal's structure and ground state.", "r²SCAN can give a metal moments that are too large, or that the real one lacks, and can choose the wrong order."], "caution": "The crystal's structure or ground state is in some doubt; see the notes after the results.", "structure": {"cell": {"a": 16.151, "b": 4.854, "c": 5.292, "beta": 94.7}, "sites": [["Ti", "4i", 0.0875, 0, 0.5297], ["Ti", "4i", 0.1715, 0, 0.1051], ["Ti", "4i", 0.2645, 0, 0.6596], ["Ti", "4i", 0.453, 0, 0.739], ["Bi", "4i", 0.3514, 0, 0.2068], ["Te", "2a", 0, 0, 0]], "relaxed_in": "r²SCAN", "starting_structure": "a calculated one from the Alexandria database"}, "values": {"curie_temperature_K": null, "mean_field_temperature_K": null, "curie_weiss_temperature_K": -40, "model_keeps_the_order": false, "magnon_bandwidth_meV": null, "mean_spins_with_what_they_induce_μB": {"Ti1": 0.48, "Ti2": 1.35, "Ti3": 1.83, "Ti4": 0.67}, "chief_couplings": [{"pair": "Ti1–Ti2", "distance_Å": 2.72, "neighbours": 0.5, "spins": "opposed", "J_meV": -0.9}, {"pair": "Ti1–Ti2", "distance_Å": 2.72, "neighbours": 0.5, "spins": "opposed", "J_meV": -0.3}, {"pair": "Ti1–Ti2", "distance_Å": 3.23, "neighbours": 1, "spins": "opposed", "J_meV": -11.6}, {"pair": "Ti1–Ti1", "distance_Å": 2.82, "neighbours": 1, "spins": "opposed", "J_meV": -1.4}, {"pair": "Ti1–Ti4", "distance_Å": 2.86, "neighbours": 1, "spins": "parallel", "J_meV": 2.4}, {"pair": "Ti1–Ti4", "distance_Å": 2.86, "neighbours": 1, "spins": "parallel", "J_meV": 0.8}, {"pair": "Ti2–Ti3", "distance_Å": 2.88, "neighbours": 1, "spins": "parallel", "J_meV": -7.4}, {"pair": "Ti2–Ti3", "distance_Å": 2.9, "neighbours": 0.5, "spins": "opposed", "J_meV": 15.9}, {"pair": "Ti2–Ti3", "distance_Å": 3.19, "neighbours": 0.5, "spins": "opposed", "J_meV": -27.6}, {"pair": "Ti2–Ti3", "distance_Å": 4.9, "neighbours": 1, "spins": "parallel", "J_meV": 14.7}, {"pair": "Ti1–Ti3", "distance_Å": 2.88, "neighbours": 0.5, "spins": "parallel", "J_meV": 2.8}, {"pair": "Ti2–Ti4", "distance_Å": 3.3, "neighbours": 1, "spins": "opposed", "J_meV": -10.9}, {"pair": "Ti2–Ti4", "distance_Å": 3.3, "neighbours": 1, "spins": "opposed", "J_meV": -6.1}, {"pair": "Ti2–Ti2", "distance_Å": 3.74, "neighbours": 2, "spins": "opposed", "J_meV": -23.0}, {"pair": "Ti2–Ti2", "distance_Å": 4.85, "neighbours": 2, "spins": "parallel", "J_meV": 16.3}, {"pair": "Ti3–Ti3", "distance_Å": 4.85, "neighbours": 2, "spins": "parallel", "J_meV": 24.7}]}, "ground_state": {"method": "r²SCAN", "program": "dft", "energy_above_hull_meV_per_atom": 79, "magnetic_order": "ferrimagnetic"}, "notes_on_the_results": {"notes": ["In this calculation it is a metal. The moment on Ti3 (0.13 μB) counts as induced, and not as a spin.", "All of one atom's couplings add up to: Ti1 +55.1, Ti2 +165, Ti3 +109, Ti4 +53.8 meV. In such a sum each counts as positive where it favours this order. The model fades them out between 7 and 14 Å, and each sum is of the faded ones, though the chief couplings are given whole. Couplings that aren't listed change these sums markedly. Pairs that the crystal's symmetry relates have different couplings in this order, which no Heisenberg model on a rigid lattice would give. One cause may be that the order strains the cell, so that the pairs' lengths differ from those listed by up to 0.03 Å. The couplings are therefore averaged, and then add up to: Ti1 +55.1, Ti2 +165, Ti3 +109, Ti4 +53.8 meV. In the model, parallel spins lie 53 meV per spin above this order, with the structure held.", "Cooled in UppASD, the model ends in another collinear order, 17 meV per spin below this order. That gain is 26.7% of the cooled state's energy. In that state the Ti2–Ti3 pairs at 2.88 Å that are parallel in this order have a mean cosine of −1.00, and the Ti2–Ti3 pairs at 2.90 Å that are opposed in this order have a mean cosine of +1.00. That is for the averaged couplings. With those that were calculated, a small turn lowers this order's energy markedly, so a canted state or another order may lie lower.", "In a classical Monte Carlo (UppASD) the cooled state orders at 516 K, against 715 K in mean field. Since that state isn't the collinear order that was calculated, neither of its temperatures is given as a value. Couplings from small turns may not hold so far from the calculated order, so they suggest only that turning some spins would lower it. Pairs with the small moments of Ti1, Ti2 and Ti4 carry 80% of the couplings. Such moments change their size as they turn, which the model leaves out, so the temperatures are rough. In a ferrimagnet the Curie–Weiss temperature describes only the susceptibility far above the transition, and says little about the transition itself.", "The remaining notes are on the crystal's structure and ground state.", "In its magnetic order, a distortion shifts atoms by up to 0.03 Å, which is averaged out in the structure that is given."]}, "run_times": {"this_property": ["r²SCAN single point (11 atoms, 72 k-points, spin-polarised, light settings): 47 s on 4 vCPUs (Intel Xeon).", "r²SCAN single point with exchange couplings (11 atoms, 480 k-points, spin-polarised): 2.3 h on 16 vCPUs (Intel Xeon).", "UppASD, classical Heisenberg Monte Carlo temperature scan with the model's ground state (7 spins and 1,315 couplings per cell, supercells of some thousands of spins): 66 s on 16 vCPUs (Intel Xeon).", "Together these used 37 vCPU-hours."]}}